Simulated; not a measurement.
{"step": "NH3* + Br* → NH2* + HBr*", "face": "ε-TaN(10-11)", "about": "Part of a network of reactions for the thermal atomic layer deposition of TaN on itself. The slab was cut from the crystal at rev-vdW-DF2's lattice (a = 5.210, c = 2.913 Å), and is 9.2 Å thick, with its lowest 58% of atoms held and N outermost. In rev-vdW-DF2 it had the lowest surface energy of 12 endings with the film's own formula, of 4 low-index faces that aren't polar, each in its smallest cell. In rev-vdW-DF2's tests of this slab with Cl, CO and an adatom, a finer k-mesh than the energies' moved an energy of adsorption by up to 0.02 eV (0.7%), a wider cell (where the site was the same) by 0.006 eV (0.3%), and more held layers by 0.03 eV (1.1%), where the percentages are of those energies' mean size. Vibrations are taken on a rigid slab, so by the reduced mass the stretch of a bond to one of its N, other than H's, can be a quarter or more too low. The film is taken to be this form of the crystal, though it may grow in another, or be amorphous.", "method": "Plane-wave PAW DFT in our DFT code. rev-vdW-DF2 made the structures and vibrations, from starts that learned potentials proposed, and r²SCAN+rVV10, optB88-vdW and RPBE are single points on those structures. optB88-vdW is close kin to rev-vdW-DF2, so their agreement shows little, and RPBE has no dispersion, so it binds large fragments too weakly. A star marks what is adsorbed. Each fragment is alone in its cell on a clean face, where a film that grows is crowded and rough. Energies are electronic, with no zero-point energy unless they say so. The slab is Ta48N48, with its lowest 56 atoms held, in a cell of 1.12 nm² by 25 Å, with a dipole correction. Its k-mesh is 2×2 shifted for structures and 3×3 shifted for energies, which are extrapolated from a Gaussian smearing of 0.2 eV. Each energy had a search for lower electronic states. rev-vdW-DF2's also tested for a magnet, and the other methods have spin only where it found one. Wavenumbers are with the slab held still, so by the reduced mass the stretch of a bond to one of its atoms is too low, by up to about half where that atom is much the lighter. Reactants and products are each at their lowest found, and apart, from runs that aren't among those timed here. Atoms count as bonded within 1.22 times the sum of their covalent radii plus 0.1 Å, and hollows of different stacking aren't told apart.", "search": "The learned potential PET-MAD began 36 scans and 80 guesses with the bonds half made, and refined the lowest. DFT tried 1 of the lowest paths, and a lower one may exist. Moves between sites and conformers are taken to be faster than the step. One calculator jumped between all these structures, which is the likely cause of any warning on its trajectory's energy.", "known_errors": ["Against 15 barriers of small molecules on Ru, Rh, Ir and NiAl, derived from measurements (three are those of functionals that match molecular beams, one of them RPBE), the mean absolute error was 0.41 eV (46% of the mean size) in rev-vdW-DF2, 0.50 (55%) in r²SCAN+rVV10, 0.35 (39%) in optB88-vdW and 0.16 (18%) in RPBE. On average rev-vdW-DF2 put the 7 from the gas 0.56 eV (77%) too low, the 5 splittings on the surface 0.29 eV (31%) too low and the 3 recombinations 0.28 eV (22%) too high. In rev-vdW-DF2, 29 differences between them of over 0.2 eV (0.87 on average) were 58% off, and 86% had the right sign. So rev-vdW-DF2 missed our pass mark (0.2 eV and 25%, with differences under 50% off and 85% right in sign). RPBE met it. Trends between faces are barely tested. No measured case had a halogen, a precursor or a large ligand, or was on Mo or a silicide.", "A random 162 steps were searched again on PET-MAD alone, about three times as hard and from another seed. In rev-vdW-DF2 its top was over 0.1 eV lower (about 14% of a typical barrier) in 24, and that much higher in 11. Only 10 of the lower ones were converged saddles that lead to the products, and those were at most 0.5 eV lower.", "As a test of the program alone, VASP made r²SCAN+rVV10 single points on the same structures for 1099 steps of smaller fragments without spin. Its barriers differed from our DFT code's by a mean 0.004 eV (0.6% of their mean size), and by at most 0.03."], "outcome": "On the lowest proposed path DFT couldn't converge this step's saddle, so the barrier is only an estimate, which may be too high or too low. The top is no stationary point: DFT relaxed it with its reacting coordinates held where PET-MAD's path was highest, and with springs on any other bond within the adsorbate that was about to part. ", "reaction_energy_eV": {"rev-vdW-DF2": 1.5, "r²SCAN+rVV10": 1.63, "optB88-vdW": 1.5, "RPBE": 1.61, "range": "0.13 eV, 8% of their mean size (0.13 eV without RPBE)", "signs": "agree"}, "in_rev-vdW-DF2": {"apart": {"NH3*": "N to 1 Ta", "Br*": "Br to 2 Ta", "HBr*": "Br to 1 Ta", "NH2*": "N to 2 Ta"}, "at_the_top": {"bonds_to_the_slab_Å": {"N1–Ta(s)": [2.01], "Br5–Ta(s)": [2.87]}, "own_bonds_Å": {"N1–H3": 1.02, "N1–H4": 1.02, "H2–Br5": 1.44}, "bader_charge_e": -0.52, "bader_charges_e": {"N1": -1.24, "H2": 0.16, "H3": 0.37, "H4": 0.36, "Br5": -0.18}, "work_function_eV": {"clean": 4.28, "with_it": 3.76}, "d_band_centre_of_the_bonded_atoms_when_clean_eV": 0.78, "largest_move_of_a_slab_atom_Å": 0.16, "wavenumbers_cm-1": "327i 176i 10 53 84 111 159 453 537 561 589 1483 2272 3397 3494", "structure_Å": "N1 0.00 0.00 1.47; H2 0.29 2.74 1.59; H3 -0.99 -0.03 1.71; H4 0.58 -0.17 2.29; Br5 0.16 4.11 2.01; Ta(s) 0.71 0.14 -0.41; Ta(s) 0.78 5.29 -0.53"}}, "run_times": ["a search for a fragment's poses with the learned potential PET-MAD (100 atoms): 153 s on 16 vCPUs (Intel Xeon).", "a search for a step's saddles with the learned potential PET-MAD (101 atoms): 2,170 s on 16 vCPUs (AMD EPYC).", "rev-vdW-DF2 search for a saddle and its ends in our DFT code, with the learned potential PET-MAD choosing the steps (101 atoms): 664 s on 16 vCPUs (AMD EPYC).", "rev-vdW-DF2 relaxation of a slab in our DFT code (96 atoms): 72 s on 16 vCPUs (AMD EPYC).", "rev-vdW-DF2 single point on a slab in our DFT code, with a search for lower electronic states, 3 runs (96 to 101 atoms): 51 to 1,028 s each on 16 vCPUs (AMD EPYC, Intel Xeon).", "r²SCAN+rVV10 single point on a slab in our DFT code, with a search for lower electronic states, 2 runs (96 to 101 atoms): 292 to 514 s each on 16 vCPUs (Intel Xeon).", "optB88-vdW single point on a slab in our DFT code, with a search for lower electronic states, 2 runs (96 to 101 atoms): 78 to 178 s each on 16 vCPUs (AMD EPYC, Intel Xeon).", "RPBE single point on a slab in our DFT code, with a search for lower electronic states, 2 runs (96 to 101 atoms): 82 to 153 s each on 16 vCPUs (AMD EPYC, Intel Xeon).", "rev-vdW-DF2 force constants of an adsorbate by finite differences in our DFT code (101 atoms): 657 s on 16 vCPUs (AMD EPYC)."]}